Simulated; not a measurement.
{"formula": "BaAg2Ge2", "space_group": "I4/mmm", "property": "surface energy and work function", "of": {"face": "(1 0 1)", "terminations": ["Ag, with Ge at 0.57 Å beneath it as cut", "Ba, with Ag at 1.06 Å beneath it as cut"]}, "method": {"name": "r²SCAN on a slab", "program": "dft", "known_error": "In our r²SCAN tests, work functions were 0.2 eV too low on average and up to 0.7 (37 faces of 16 crystals), and five elements' mean surface energies within 21% of measurement; compounds' are untested."}, "notes": ["The surface stress is rough: in our test on one face of a metal, it went from 0.8 to 1.9 N/m with the mesh and the thickness.", "The cut breaks 14.8 Ba–Ag (3.54 Å), 14.8 Ba–Ge (3.51 Å), 7.4 Ag–Ag (3.27 Å) and 7.4 Ag–Ge (2.72 Å) bonds per nm², for the two new faces together.", "The slab's two sides differ, so its energy and stress are their means, and any pair of numbers is in the order of the terminations.", "The slab is bare and stoichiometric. A learned potential (PET-OMat) chose its cut and starting positions, from which r²SCAN relaxed it, with its middle held. A reconstruction may have been missed, and no other thickness was tried."], "values": {"mean_surface_energy_J_per_m2": 0.86, "work_function_eV": [4.61, 1.66], "mean_tensile_surface_stress_averaged_over_directions_N_per_m": 0.8, "outer_atoms_move_out_from_slab_middle_A": [{"Ag": -0.36}, {"Ba": -0.17}]}, "structure": {"cell": {"a": 4.63, "c": 10.726}, "sites": [["Ba", "2a", 0, 0, 0], ["Ag", "4d", 0, 0.5, 0.25], ["Ge", "4e", 0, 0, 0.3831]], "relaxed_in": "r²SCAN", "starting_structure": "a measured one from the Crystallography Open Database", "slab": {"atoms": 20, "thickness_A": 17.0, "surface_cell": {"a": 4.63, "b": 6.28, "gamma": 111.6}}}, "ground_state": {"method": "r²SCAN", "program": "dft", "energy_above_hull_meV_per_atom": 17, "magnetic_order": "none"}, "notes_on_the_results": {"notes": ["Another cut of this face gives 0.79 J/m²."]}, "run_times": {"this_property": ["The learned potential PET-OMat, first guess at the structure, which DFT may not use (5 atoms): 9 s on 4 vCPUs (AMD EPYC).", "The learned potential PET-OMat, screening and relaxations of candidate slabs, 3 runs (at most 112 atoms): from 41 s (1 face) to 4.1 min (12 faces) on 16 vCPUs, summing to 5.7 min.", "r²SCAN relaxation in a fixed cell, 6 runs (cell with vacuum): from 53 s (20 atoms, 64 k-points, 4 steps) to 89 s (30 atoms, 32 k-points, 5 steps) on 16 vCPUs (AMD EPYC), summing to 6.4 min.", "r²SCAN single point, 9 runs: from 38 s (10 atoms, 864 k-points) to 1.8 min (40 atoms, 54 k-points, cell with vacuum) on 16 vCPUs (AMD EPYC), summing to 9.4 min.", "r²SCAN single point, 2 runs (5 atoms): 52 s (2,304 k-points) and 94 s (1,944 k-points) on 4 vCPUs (AMD EPYC).", "Together these used 5.9 vCPU-hours.", "These runs were for 6 cuts of its faces together."]}}